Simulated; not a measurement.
{"formula": "ScIn2CrS6", "space_group": "R3", "property": "electronic permittivity and Born charges", "method": {"name": "HSE06 perturbation theory, with the ions held, on the structure from r²SCAN, in its magnetic order and averaged over that order's domains", "program": "dft", "known_error": "In our tests of HSE06 on 15 magnetic insulators, beside four in which it gave no value or didn't finish, the electronic permittivity was typically 6% from the measured one, and no crystal's mean error was much over 10%, except in two compounds of Eu, whose values were 20 and 51% too high."}, "notes": ["The indices and the reflectance, at normal incidence, hold well below the gap and above the vibrations, and the polarisability is by Clausius and Mossotti's relation. A single permittivity is a mean over directions, and the single index and the reflectance follow from the mean electronic permittivity. The principal indices are listed lowest first, and the birefringence is their spread.", "Tensors have x along a and y in the plane of a and b, and a Born tensor is that of the atom at its site's listed position, with a row for each direction of the field. An element's sites are numbered in the structure's order.", "The structure's stability wasn't tested in HSE06.", "The remaining notes are on the crystal's structure and ground state.", "r²SCAN can choose the wrong magnetic order, or give one to a crystal that really has none."], "caution": "Some of these results are doubtful; see the notes after them.", "structure": {"cell": {"a": 6.423, "c": 17.28}, "sites": [["Sc", "3a", 0, 0, 0], ["In", "3a", 0, 0, 0.2007], ["In", "3a", 0, 0, 0.7067], ["Cr", "3a", 0, 0, 0.5037], ["S", "9b", 0.0037, 0.6345, 0.7622], ["S", "9b", 0.0156, 0.3033, 0.5916]], "relaxed_in": "r²SCAN", "starting_structure": "a calculated one from the Alexandria database"}, "values": {"electronic_permittivity": 7.84, "refractive_index": 2.8, "principal_refractive_indices": [2.794, 2.802, 2.802], "birefringence": 0.008, "reflectance_below_the_gap": 0.224, "electronic_polarisability_Å3_per_formula_unit": 34.1, "electronic_permittivity_tensor": [[7.85, 0, 0], [0, 7.85, 0], [0, 0, 7.81]], "born_charges_e": [{"site": "Sc", "mean": 4.44, "tensor": [[4.35, -0.3, 0], [0.3, 4.35, 0], [0, 0, 4.61]]}, {"site": "In1", "mean": 3.74, "tensor": [[3.89, 0.33, 0], [-0.33, 3.89, 0], [0, 0, 3.45]]}, {"site": "In2", "mean": 3.79, "tensor": [[3.7, -0.22, 0], [0.22, 3.7, 0], [0, 0, 3.97]]}, {"site": "Cr", "mean": 2.83, "tensor": [[2.72, -0.05, 0], [0.05, 2.72, 0], [0, 0, 3.05]]}, {"site": "S1", "mean": -2.47, "tensor": [[-2.58, -0.12, 0.45], [-0.32, -2.28, 0.8], [0.42, 0.97, -2.55]]}, {"site": "S2", "mean": -2.46, "tensor": [[-2.07, 0.03, -0.47], [0.07, -2.85, -0.65], [-0.74, -0.93, -2.48]]}]}, "ground_state": {"method": "r²SCAN", "program": "dft", "energy_above_hull_meV_per_atom": 54, "magnetic_order": "antiferromagnetic"}, "notes_on_the_results": {"notes": ["Those differ slightly, which adds to the error of any difference between the runs, and can by itself fail a check.", "The field's first k-mesh was too coarse, so HSE06's response is from a finer one.", "The remaining notes are on the crystal's structure and ground state.", "Without a U, the gap in r²SCAN of a compound with moments on an open d shell can be several times too narrow."]}, "run_times": {"this_property": ["HSE06 single point (20 atoms, 12 k-points, spin-polarised): 45 s on 16 vCPUs (Intel Xeon).", "HSE06 DFPT permittivity and Born charges with their ground state (20 atoms, 12 k-points, spin-polarised): 61 min on 32 vCPUs (Intel Xeon).", "PBEsol+U single point (20 atoms, 24 k-points, spin-polarised): 27 s on 4 vCPUs (Intel Xeon).", "PBEsol+U single point (20 atoms, 96 k-points, spin-polarised): 36 s on 16 vCPUs (Intel Xeon).", "PBEsol+U single point with band energies, 4 runs (20 atoms, 96 k-points, spin-polarised): from 24 s (bands at 17 k-points) to 88 s (bands at 120 k-points) on 16 vCPUs (Intel Xeon), summing to 3.7 min.", "PBEsol+U DFPT permittivity and Born charges with their ground state (20 atoms, 12 k-points, spin-polarised): 1.7 min on 16 vCPUs (Intel Xeon).", "PBEsol+U DFPT permittivity and Born charges with their ground state (20 atoms, 60 k-points, further k-points of its own for the field's response, spin-polarised): 5.0 min on 16 vCPUs (Intel Xeon).", "HSE06 DFPT permittivity and Born charges with their ground state (20 atoms, 48 k-points, further k-points of its own for the field's response, spin-polarised): 50 min on 32 vCPUs (Intel Xeon).", "Together these used 62 vCPU-hours."]}}